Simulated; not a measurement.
{"formula": "BaMgSn", "space_group": "Pnma", "property": "lattice thermal conductivity", "of": {"temperature_K": 300}, "method": {"name": "the phonons' Boltzmann equation with three-phonon, four-phonon and isotope scattering, and wave-like tunnelling between branches, on forces from r²SCAN", "program": "The DFT code, phono3py 4.13 and FourPhonon 1.3, with our own scripts for the force constants", "known_error": "In our test of r²SCAN near 300 K on 44 crystals that are bonded in three dimensions, it lay typically 13% above single crystals' measured values and 50% above polycrystals', and one in ten was off by a factor of 2."}, "notes": ["Ba and Mg are ordered here on sites with like surroundings, over which a real sample may mix them at random. The conductivity is the ordered model's. Scattering by disorder is left out, so the disordered alloy's may be several times lower, above all where it mixes unlike masses.", "The conductivity is a mean over directions, for the perfect lattice as it is at 0 K, whether or not that survives to this temperature.", "The strongest bonds set the cubic forces' share, which says little of a loosely held atom.", "The carriers' medians are weighted by the heat that each mode carries, and that of the free path needn't be the product of the other two. These medians follow whichever modes still carry the heat, so more scattering can raise them.", "Branches are counted from the lowest at each wavevector.", "The phonons' mesh has 637 wavevectors, and a listed mode's share of the heat is that of all its equivalent wavevectors together. The modes nearest Γ also stand for the longer waves that the mesh misses, so their shares, and those of the lowest frequencies, depend on the mesh.", "Tunnelling between branches is in the conductivity, and is left out of the shares of the heat and of the medians.", "Wavevectors q are in the reciprocal axes of the conventional cell.", "The values leave out spin–orbit coupling.", "The remaining notes are on the crystal's structure and ground state.", "The ground state's two gaps alone don't show whether spin–orbit coupling has inverted the bands.", "With spin–orbit coupling a gap in r²SCAN is usually too narrow, unless the bands are inverted, so it needn't be nearer the real one than the gap without."], "caution": "Some of these results are doubtful; see the notes after them.", "structure": {"cell": {"a": 8.607, "b": 5.102, "c": 8.881}, "sites": [["Ba", "4c", 0.0056, 0.25, 0.1912], ["Mg", "4c", 0.1513, 0.25, 0.5733], ["Sn", "4c", 0.2937, 0.25, 0.898]], "relaxed_in": "r²SCAN", "starting_structure": "a calculated one from the Open Quantum Materials Database"}, "values": {"conductivity_W_per_m_K": 2.3, "conductivity_by_axis_W_per_m_K": {"a": 2.4, "b": 2.7, "c": 1.8}, "isotopically_pure_conductivity_W_per_m_K": 2.4, "conductivity_in_100_nm_grains_W_per_m_K": 1.6, "conductivity_by_axis_within_one_100_nm_grain_W_per_m_K": {"a": 1.6, "b": 1.9, "c": 1.4}, "frequency_below_which_heat_is_carried_in_100_nm_grains_cm-1": {"50%": 50, "90%": 82}, "percent_of_heat_by_the_lowest_three_branches_in_100_nm_grains": 54, "lattice_thermal_diffusivity_mm2_per_s": 1.9, "isochoric_heat_capacity_MJ_per_m3_K": 1.23, "heat_carriers": {"median_free_path_nm": 27, "median_speed_km_per_s": 1.9, "median_lifetime_ps": 15, "percent_of_heat_capacity_that_carries_half_the_heat": 1.6}, "frequency_below_which_heat_is_carried_cm-1": {"50%": 43, "90%": 77}, "percent_of_heat_by_frequency_cm-1": {"0 to 20": 16, "20 to 30": 16, "30 to 40": 14, "40 to 50": 15, "50 to 60": 12, "60 to 70": 11, "70 to 80": 8, "80 to 90": 4, "over 90": 4}, "percent_of_heat_by_branch": {"1": 20, "2": 18, "3": 25, "4": 6, "5": 5, "6": 3, "7 to 36": 22}, "modes_that_carry_the_most_heat": [{"branch": 3, "at": "q = (1/7, 0, 0)", "equivalent_wavevectors": 2, "frequency_cm-1": 21, "speed_km_per_s": 3.8, "lifetime_ps": 79, "percent_of_heat": 3.4}, {"branch": 3, "at": "q = (0, 1/13, 0)", "equivalent_wavevectors": 2, "frequency_cm-1": 19, "speed_km_per_s": 3.7, "lifetime_ps": 69, "percent_of_heat": 2.4}, {"branch": 3, "at": "q = (1/7, 1/13, 1/7)", "equivalent_wavevectors": 8, "frequency_cm-1": 35, "speed_km_per_s": 3.6, "lifetime_ps": 19, "percent_of_heat": 2.1}, {"branch": 2, "at": "q = (1/7, 1/13, 1/7)", "equivalent_wavevectors": 8, "frequency_cm-1": 22, "speed_km_per_s": 2.3, "lifetime_ps": 44, "percent_of_heat": 2.0}, {"branch": 1, "at": "q = (1/7, 1/13, 0)", "equivalent_wavevectors": 4, "frequency_cm-1": 17, "speed_km_per_s": 2.3, "lifetime_ps": 78, "percent_of_heat": 2.0}, {"branch": 3, "at": "q = (0, 1/13, 1/7)", "equivalent_wavevectors": 4, "frequency_cm-1": 29, "speed_km_per_s": 3.8, "lifetime_ps": 28, "percent_of_heat": 1.9}, {"branch": 3, "at": "q = (0, 0, 1/7)", "equivalent_wavevectors": 2, "frequency_cm-1": 16, "speed_km_per_s": 2.9, "lifetime_ps": 71, "percent_of_heat": 1.6}, {"branch": 3, "at": "q = (1/7, 0, 1/7)", "equivalent_wavevectors": 4, "frequency_cm-1": 28, "speed_km_per_s": 3.5, "lifetime_ps": 22, "percent_of_heat": 1.3}], "heat_capacity_weighted_anharmonic_linewidth_percent_of_frequency": 1.3, "cubic_forces_at_classical_thermal_displacements_percent_of_harmonic": 19, "four_phonon_percent_of_heat_carrying_phonons_scattering": 10, "tunnelling_percent_of_conductivity": 4}, "ground_state": {"method": "r²SCAN", "program": "dft", "energy_above_hull_meV_per_atom": 27, "magnetic_order": "none"}, "notes_on_the_results": {"notes": ["The force constants were fitted to the forces in 118 randomly displaced supercells, without the long-range forces of Born charges, which couldn't be calculated.", "The conductivity would be 13% higher without four-phonon scattering, and 1% lower in the relaxation-time approximation.", "Our own correction for the longest sound waves, which phono3py's mesh samples poorly, gives 10% of the conductivity.", "The grains' walls are taken to scatter every phonon. The conductivity in grains includes 0.08 W/(m K) of tunnelling, which was calculated again with the walls' scattering added to the modes' widths. The values by axis within one grain include tunnelling.", "Tunnelling isn't calculated again for the mean values without four-phonon scattering and with one isotope of each element, but is held at 0.08 W/(m K).", "By the fitted force constants, the lowest optical mode at Γ is 52 cm⁻¹, moving the atoms mostly along c, with 53% of its kinetic energy on Ba and 41% on Sn; and the lowest mode of the waves that double the cell, at q = (1/2, 0, 0), is 38 cm⁻¹, moving the atoms mostly along c, with 54% of its kinetic energy on Ba and 38% on Sn. Under 40 cm⁻¹ the fit can be off by tens of cm⁻¹, and can hide a weak instability. A mode can be low because its atoms are heavy, so these shares needn't show which atom is held most loosely.", "A separate calculation of its harmonic spectrum, by frozen waves, found no imaginary mode at its own wavevectors.", "The remaining notes are on the crystal's structure and ground state.", "The crystal lies 27 meV per atom above another structure of this formula, in space group P4/nmm.", "In r²SCAN, a gap as narrow as this crystal's is often half the real one, or less."]}, "run_times": {"this_property": ["Drawing of randomly displaced supercells: 1 s on 4 vCPUs (Intel Xeon).", "r²SCAN single point, 122 runs: from 18 s (36 atoms, 15 k-points) to 2.4 min (60 atoms, 32 k-points) on 16 vCPUs, summing to 93 min.", "phono3py and FourPhonon, phonon Boltzmann transport with three-phonon scattering and randomly sampled four-phonon processes, after a fit of force constants to given forces (12 atoms, 637 three-phonon q-points): 2.0 min on 16 vCPUs (Intel Xeon).", "Together these used 25 vCPU-hours."]}}